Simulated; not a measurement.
{"material": "amorphous SiO₂/largely crystalline HfO₂ with an oxide layer of 75% Al and 25% P", "family": "dipole layers between amorphous silica and largely crystalline hafnia", "design": {"dopant": "Al", "codopant": "P", "share": 25}, "added_cations_1e14_per_cm2": {"Al": 5.44, "P": 1.81}, "method": "Learned potentials made this structure. NEP89 quenched the two films, and PET-MAD relaxed them, and then, with every mass set to 25 u, melted the middle of the stack at 5000 K, held it at 3200 K for 4.5 ps, cooled it to 1400 K in 9 ps and then to 100 K, and relaxed it. r²SCAN at 500 eV (PAW, Γ point, dipole correction) then relaxed it for up to 12 steps, towards 0.12 eV/Å. Atoms tagged 0 stayed where the potentials put them, and those tagged 2 moved as one body. The undoped stacks' and crystalline oxides' values were calculated beforehand in the DFT code, with the same PAW files. A threshold shift is the vacuum step of a blank, which is the same stack with a layer of HfO₂, less this stack's. In trials with P alone, no chain of bonds joined the silica to the hafnia in 3 of 16 cells. The shift of such a cell is that of two separate faces with the oxide between them, and not of a bonded gate stack.", "check_against_measurements": "This method missed its check: for six elements, differences between mean shifts were 0.32 V off, where 0.25 was allowed and predicting no change gives 0.44. That supports a large change's direction, and not its size. The other quantities are unchecked. Measured with Al alone, in other stacks: +40 mV for each 10¹⁴/cm² (Suarez-Segovia et al., IEEE Electron Device Letters), and +0.12 V for 0.56 nm of its oxide (Zheng et al., IEEE Transactions on Electron Devices, 2022). No measured shift was compared for P.", "limits": "There is no silicon channel, gate metal or fixed charge, and the layer was put at the interface by hand. The potentials have no explicit long-range electrostatics. PET-MAD's energies favour large dipoles more than r²SCAN's do, so it probably exaggerates differences between layers. The slab's free faces can set its gap. The melt's height is fixed by an assumed volume for each oxide, which the added thickness mostly repeats.", "note": "This is one small glass. Its step scatters from glass to glass by 0.6 to 1.2 V, depending on the layer, so only the mean of many is a prediction. A state's shares are as the DFT code divides it among the atoms, and another division would give other shares.", "zero_of_the_shifts": "The blank only adds HfO₂ to HfO₂, which should shift nothing, yet its vacuum step lies 0.26 ± 0.05 V from that of the stack with no layer, for an unknown cause. So the zero of these shifts is unsure by about that much, and those from the blank were mostly more negative than the measured ones.", "threshold_shift_of_all_cells_V": {"mean": 0.041, "standard_error": 0.094, "cells": 127, "mean_from_the_stack_with_no_layer": 0.302}, "r2SCAN": {"vacuum_step_hafnia_less_silica_eV": -2.589, "slab_gap_eV": 3.487, "highest_filled_state_shares": {"Si": 0.03, "O": 0.96, "Hf": 0.0, "Al": 0.01, "P": 0.0}, "lowest_empty_state_shares": {"Si": 0.0, "O": 0.39, "Hf": 0.61, "Al": 0.0, "P": 0.0}, "threshold_shift_V": 0.756, "largest_force_left_eV_per_angstrom": 0.089, "dopants": {"Al": {"effective_coordination_number": 4.12, "oxygen_bond_angstrom": 1.787, "share_of_its_oxygens_on_Si": 0.4, "share_of_its_oxygens_on_Hf": 0.25}, "P": {"effective_coordination_number": 3.95, "oxygen_bond_angstrom": 1.538, "share_of_its_oxygens_on_Si": 0.12, "share_of_its_oxygens_on_Hf": 0.12}}, "Si_O_Si_bridges": 42, "oxygens_on_one_Si": 12, "O_O_bonds": 0}, "structure_from_the_learned_potentials": {"cell_angstrom": [10.5, 10.5, 29.0], "elements": "Si O O O O Si O Si O O O O O O O O Si O O O O Si Si O Si Si Si Si O O O O O O O O O Si O O O Si Si O O O Si O Si Si Si Si O O Si O O O O O O O Si Si O O Si Si O Si O O Hf O O O Hf O O Hf O Hf Hf Hf O O O Hf Hf Hf O O O O O O O O O O O Hf O Hf Hf O O O Hf Hf O Hf O Hf O O O O O Hf Hf O O O O O Hf O O O O Hf Hf O Hf O O O O O O O Hf Hf O Al P Al O O O Al O Al O O O O P Al O O O Al O O", "tags": "1111100110011010000000000111011101111111110010011001101101101011000000012121111111212112121212121221222211211111112122222122211122122111222212221111111111111111111111", "positions_angstrom": [[1.4, 10.186, 11.815], [5.856, 3.4, 10.876], [9.005, 9.943, 13.388], [0.778, 8.749, 12.133], [3.953, 0.214, 10.169], [8.188, 0.898, 6.831], [1.486, 5.811, 5.183], [3.855, 0.749, 11.644], [2.126, 6.641, 12.327], [5.612, 6.841, 7.179], [10.018, 4.666, 8.442], [8.088, 3.226, 9.581], [10.281, 5.692, 11.803], [2.063, 1.444, 7.803], [8.654, 9.044, 10.49], [3.98, 1.221, 5.854], [5.26, 0.381, 6.425], [0.76, 6.857, 7.498], [5.217, 0.581, 8.025], [10.128, 4.132, 5.935], [8.543, 2.496, 7.158], [6.962, 6.324, 7.978], [1.515, 7.2, 6.092], [6.756, 0.891, 6.019], [4.861, 9.972, 9.133], [1.319, 5.642, 11.355], [9.146, 2.21, 10.354], [8.698, 1.281, 16.233], [9.312, 0.175, 5.857], [2.821, 1.974, 11.66], [7.821, 4.976, 11.549], [1.967, 4.233, 11.697], [3.102, 7.544, 6.305], [0.727, 0.696, 12.922], [5.231, 1.212, 12.277], [3.004, 10.097, 12.43], [6.236, 9.425, 9.758], [9.239, 4.526, 12.234], [1.366, 10.486, 10.213], [10.28, 1.677, 9.268], [6.528, 5.437, 9.279], [5.672, 2.789, 12.365], [1.259, 4.335, 5.896], [4.125, 8.691, 8.44], [1.516, 5.854, 9.769], [7.865, 5.227, 7.112], [2.407, 1.551, 6.172], [0.103, 7.178, 14.167], [1.358, 7.712, 13.262], [0.943, 5.465, 8.319], [9.067, 4.085, 7.191], [7.751, 9.151, 9.182], [4.088, 3.33, 15.657], [0.387, 9.993, 7.722], [10.187, 0.214, 14.098], [9.032, 4.4, 13.829], [1.448, 0.438, 5.476], [8.311, 1.086, 11.116], [4.377, 3.653, 12.918], [7.754, 7.709, 8.41], [9.677, 1.515, 14.966], [8.077, 10.421, 8.177], [7.075, 4.29, 10.28], [2.834, 3.288, 12.586], [0.643, 8.482, 5.539], [5.111, 9.277, 6.1], [0.287, 9.986, 6.098], [4.492, 8.036, 6.983], [2.027, 2.975, 5.438], [0.948, 0.635, 8.723], [1.867, 4.512, 7.399], [9.799, 3.168, 11.514], [8.49, 9.759, 22.279], [4.819, 6.424, 15.917], [4.609, 9.752, 23.765], [6.0, 2.845, 19.899], [10.044, 1.219, 19.613], [6.099, 8.407, 17.589], [6.712, 0.961, 18.322], [2.248, 6.416, 18.426], [9.194, 8.162, 17.729], [5.133, 7.87, 19.749], [0.655, 0.998, 23.376], [2.696, 9.769, 18.349], [7.375, 1.01, 21.996], [5.729, 4.135, 17.78], [9.072, 9.813, 19.843], [5.906, 1.005, 23.389], [9.984, 7.86, 19.607], [3.247, 6.243, 22.285], [3.692, 9.718, 20.097], [1.8, 9.745, 23.803], [1.332, 7.026, 16.758], [4.609, 6.247, 23.767], [3.442, 6.258, 20.187], [1.801, 6.243, 23.804], [0.638, 3.052, 19.425], [7.054, 6.259, 23.817], [1.804, 2.744, 23.803], [1.344, 8.427, 19.082], [4.659, 4.503, 21.802], [0.657, 7.996, 23.38], [4.655, 1.0, 21.804], [0.656, 4.496, 23.379], [2.364, 2.566, 18.501], [8.639, 4.415, 18.081], [4.612, 2.755, 23.758], [0.577, 6.012, 19.373], [7.333, 2.951, 18.292], [10.396, 7.992, 15.919], [3.336, 1.068, 14.798], [5.21, 0.913, 19.75], [8.741, 6.344, 20.206], [9.704, 4.579, 19.667], [9.902, 1.01, 21.792], [3.829, 1.069, 18.273], [9.906, 8.004, 21.796], [4.659, 7.995, 21.807], [9.859, 9.759, 23.75], [5.906, 4.505, 23.391], [8.492, 6.259, 22.285], [3.781, 7.777, 18.173], [7.377, 8.007, 21.999], [7.055, 2.756, 23.811], [7.052, 9.757, 23.809], [6.279, 9.572, 19.894], [4.769, 4.536, 19.657], [5.976, 6.133, 19.708], [2.128, 0.995, 21.988], [9.86, 6.254, 23.758], [8.653, 2.71, 20.116], [8.49, 2.76, 22.28], [3.245, 9.746, 22.286], [3.426, 9.432, 16.45], [7.569, 9.594, 18.102], [1.952, 2.382, 16.473], [9.904, 4.507, 21.796], [2.133, 7.994, 21.995], [7.377, 4.512, 22.001], [2.129, 4.495, 21.99], [1.295, 0.681, 18.781], [9.863, 2.755, 23.752], [5.908, 8.003, 23.394], [3.245, 2.747, 22.281], [7.134, 7.815, 14.67], [8.183, 10.021, 11.858], [6.123, 8.492, 13.663], [6.081, 6.356, 14.59], [8.06, 10.309, 16.283], [3.45, 2.809, 20.182], [6.49, 4.772, 15.107], [5.089, 4.629, 16.253], [5.44, 7.183, 13.153], [7.712, 3.576, 14.591], [6.903, 2.752, 13.337], [7.682, 2.578, 16.111], [2.146, 3.116, 14.085], [9.24, 1.517, 17.784], [2.894, 2.447, 15.28], [3.345, 9.782, 14.665], [5.086, 9.188, 14.628], [3.106, 4.555, 18.18], [6.622, 9.389, 12.583], [4.67, 8.117, 16.582], [2.412, 8.383, 14.262], [0.353, 9.801, 15.318]]}, "structure_after_r2SCAN": {"cell_angstrom": [10.5, 10.5, 29.0], "elements": "Si O O O O Si O Si O O O O O O O O Si O O O O Si Si O Si Si Si Si O O O O O O O O O Si O O O Si Si O O O Si O Si Si Si Si O O Si O O O O O O O Si Si O O Si Si O Si O O Hf O O O Hf O O Hf O Hf Hf Hf O O O Hf Hf Hf O O O O O O O O O O O Hf O Hf Hf O O O Hf Hf O Hf O Hf O O O O O Hf Hf O O O O O Hf O O O O Hf Hf O Hf O O O O O O O Hf Hf O Al P Al O O O Al O Al O O O O P Al O O O Al O O", "tags": "1111100110011010000000000111011101111111110010011001101101101011000000012121111111212112121212121221222211211111112122222122211122122111222212221111111111111111111111", "positions_angstrom": [[1.409, 10.227, 11.785], [5.884, 3.4, 10.84], [9.037, 9.988, 13.374], [0.801, 8.788, 12.074], [3.968, 0.183, 10.205], [8.188, 0.898, 6.831], [1.486, 5.811, 5.183], [3.875, 0.796, 11.64], [2.13, 6.668, 12.343], [5.612, 6.841, 7.179], [10.018, 4.666, 8.442], [8.114, 3.244, 9.566], [10.315, 5.735, 11.749], [2.063, 1.444, 7.803], [8.665, 9.059, 10.481], [3.98, 1.221, 5.854], [5.26, 0.381, 6.425], [0.76, 6.857, 7.498], [5.217, 0.581, 8.025], [10.128, 4.132, 5.935], [8.543, 2.496, 7.158], [6.962, 6.324, 7.978], [1.515, 7.2, 6.092], [6.756, 0.891, 6.019], [4.861, 9.972, 9.133], [1.354, 5.701, 11.309], [9.175, 2.243, 10.343], [8.724, 1.482, 16.112], [9.312, 0.175, 5.857], [2.845, 2.017, 11.632], [7.84, 5.009, 11.509], [2.049, 4.296, 11.562], [3.102, 7.544, 6.305], [0.728, 0.767, 12.843], [5.24, 1.258, 12.283], [3.011, 10.17, 12.474], [6.239, 9.427, 9.754], [9.267, 4.582, 12.187], [1.409, 10.512, 10.196], [10.294, 1.686, 9.267], [6.52, 5.445, 9.274], [5.7, 2.825, 12.336], [1.259, 4.335, 5.896], [4.125, 8.691, 8.44], [1.538, 5.935, 9.734], [7.865, 5.227, 7.112], [2.407, 1.551, 6.172], [0.047, 7.282, 14.106], [1.337, 7.761, 13.227], [0.943, 5.465, 8.319], [9.067, 4.085, 7.191], [7.751, 9.152, 9.175], [4.094, 3.46, 15.593], [0.387, 9.993, 7.722], [10.193, 0.336, 14.035], [9.051, 4.506, 13.781], [1.448, 0.438, 5.476], [8.349, 1.126, 11.12], [4.412, 3.71, 12.866], [7.754, 7.709, 8.41], [9.686, 1.676, 14.833], [8.077, 10.421, 8.177], [7.094, 4.302, 10.253], [2.875, 3.37, 12.503], [0.643, 8.482, 5.539], [5.111, 9.277, 6.1], [0.287, 9.986, 6.098], [4.492, 8.036, 6.983], [2.027, 2.975, 5.438], [0.948, 0.635, 8.723], [1.867, 4.512, 7.399], [9.83, 3.213, 11.495], [8.596, 10.021, 22.133], [4.808, 6.604, 15.812], [4.715, 10.014, 23.619], [6.087, 3.106, 19.783], [10.122, 1.468, 19.466], [6.102, 8.67, 17.445], [6.795, 1.214, 18.219], [2.318, 6.643, 18.276], [9.218, 8.394, 17.624], [5.183, 8.124, 19.581], [0.761, 1.26, 23.23], [2.75, 10.02, 18.203], [7.481, 1.272, 21.85], [5.808, 4.37, 17.656], [9.144, 10.064, 19.733], [6.013, 1.267, 23.243], [10.062, 8.112, 19.473], [3.353, 6.505, 22.139], [3.765, 9.965, 19.953], [1.906, 10.007, 23.657], [1.323, 7.157, 16.652], [4.715, 6.509, 23.621], [3.526, 6.508, 20.042], [1.908, 6.504, 23.658], [0.714, 3.306, 19.265], [7.161, 6.521, 23.671], [1.91, 3.006, 23.657], [1.401, 8.677, 18.917], [4.765, 4.765, 21.656], [0.764, 8.258, 23.234], [4.762, 1.262, 21.658], [0.762, 4.757, 23.233], [2.437, 2.812, 18.363], [8.736, 4.655, 17.93], [4.718, 3.017, 23.612], [0.673, 6.266, 19.282], [7.417, 3.201, 18.169], [10.413, 8.162, 15.827], [3.317, 1.223, 14.691], [5.281, 1.174, 19.601], [8.825, 6.592, 20.066], [9.795, 4.836, 19.52], [10.008, 1.272, 21.646], [3.904, 1.315, 18.124], [10.013, 8.266, 21.65], [4.766, 8.257, 21.661], [9.966, 10.021, 23.604], [6.012, 4.767, 23.245], [8.599, 6.521, 22.139], [3.821, 8.018, 18.02], [7.484, 8.269, 21.853], [7.161, 3.018, 23.665], [7.158, 10.018, 23.662], [6.348, 9.814, 19.762], [4.864, 4.795, 19.514], [6.053, 6.399, 19.567], [2.235, 1.257, 21.842], [9.967, 6.515, 23.612], [8.74, 2.969, 19.976], [8.597, 3.022, 22.134], [3.351, 10.008, 22.14], [3.397, 9.641, 16.307], [7.603, 9.812, 17.982], [1.938, 2.555, 16.368], [10.01, 4.769, 21.65], [2.239, 8.256, 21.849], [7.483, 4.774, 21.855], [2.235, 4.757, 21.844], [1.38, 0.937, 18.686], [9.969, 3.017, 23.606], [6.014, 8.264, 23.248], [3.351, 3.009, 22.135], [7.104, 7.925, 14.595], [8.225, 10.059, 11.832], [6.112, 8.615, 13.59], [6.038, 6.478, 14.472], [8.049, 10.531, 16.166], [3.54, 3.06, 20.035], [6.43, 4.9, 14.98], [5.044, 4.81, 16.17], [5.421, 7.329, 13.042], [7.692, 3.738, 14.504], [6.936, 2.809, 13.3], [7.717, 2.78, 16.028], [2.154, 3.286, 13.992], [9.311, 1.712, 17.644], [2.894, 2.599, 15.183], [3.28, 9.921, 14.505], [5.052, 9.295, 14.555], [3.212, 4.796, 18.003], [6.633, 9.526, 12.543], [4.688, 8.352, 16.398], [2.354, 8.461, 14.247], [0.389, 9.987, 15.277]]}, "run_times": ["melt and quench of 2 cells with the learned potential PET-MAD, 64 runs (166 atoms): 2,057 to 5,194 s each on 4 vCPUs (AMD EPYC, Intel Xeon).", "r²SCAN relaxation, 127 runs (166 atoms): 99 to 726 s each on 16 vCPUs (AMD EPYC, Intel Xeon).", "HSE06 single point, 4 runs (166 atoms): 439 to 823 s each on 16 vCPUs (AMD EPYC, Intel Xeon)."]}